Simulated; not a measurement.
{"material": "amorphous C₉₅H₅ at 3.186 g/cm³", "nominal_atomic_percent": {"C": 95.0, "H": 5.0}, "how_its_cells_were_made": "Learned potentials (NEPs) cooled 6 melts of about 104 atoms (starting temperature 4000 K) at 35 to 560 K/ps, at the stated density. Of several coolings of each, the amorphous one of lowest energy was annealed by the learned potential PET-MAD. The amorphous ones were 6 from NEP89. VASP, in r²SCAN+rVV10 without spin, then relaxed each glass's atoms at 0 K. Springs hindered gas molecules from forming while it was hot. The density is an input. So fast a quench leaves far more dangling bonds than a real film has, and the composition may really crystallise or unmix.", "cell": "Number 6 of 6. One cell's values scatter about the glass's.", "atoms_in_the_cell": {"C": 100, "H": 6}, "structure": {"method": "A learned potential's quench, last relaxed in r²SCAN+rVV10 by our DFT code.", "cubic_cell_side_angstrom": 8.569, "positions_angstrom": {"C": [[6.27, 8.57, 0.31], [5.93, 2.08, 4.08], [2.85, 6.91, 3.79], [6.57, 7.06, 3.65], [0.23, 6.55, 4.15], [5.36, 4.71, 8.15], [2.0, 2.68, 0.5], [8.04, 3.85, 4.59], [4.37, 2.57, 1.25], [8.18, 5.42, 8.04], [8.24, 7.61, 2.04], [0.8, 0.65, 0.14], [4.2, 6.99, 5.68], [5.57, 3.47, 6.04], [3.25, 4.89, 5.32], [3.18, 4.82, 0.77], [0.04, 0.66, 5.34], [8.24, 3.27, 1.68], [0.2, 7.93, 0.72], [6.07, 8.05, 4.38], [4.27, 5.54, 1.53], [8.23, 1.44, 7.97], [7.72, 7.6, 7.03], [6.29, 2.31, 5.49], [0.61, 2.31, 3.28], [3.87, 0.8, 8.36], [2.99, 5.21, 6.88], [1.89, 1.96, 2.69], [4.06, 1.24, 2.08], [2.35, 5.57, 4.31], [3.44, 7.76, 4.66], [6.91, 1.53, 0.26], [5.86, 4.49, 3.78], [0.64, 3.38, 0.43], [7.95, 4.64, 5.92], [6.01, 2.19, 7.86], [1.71, 5.53, 0.89], [3.68, 3.0, 3.69], [4.15, 2.79, 6.12], [7.36, 4.72, 3.58], [2.83, 7.66, 1.36], [0.65, 5.45, 6.16], [5.22, 0.44, 2.43], [5.2, 0.36, 6.53], [1.41, 3.18, 6.79], [3.28, 1.53, 3.43], [3.74, 3.05, 7.52], [1.7, 4.5, 3.28], [6.89, 5.65, 5.59], [7.47, 7.62, 8.5], [6.78, 7.07, 2.22], [8.37, 1.51, 4.31], [3.92, 1.16, 5.99], [1.12, 5.98, 4.93], [5.73, 0.69, 3.65], [7.37, 2.5, 4.59], [4.29, 6.98, 1.08], [1.83, 7.27, 7.57], [7.4, 6.09, 4.27], [3.84, 4.49, 7.91], [7.66, 4.05, 7.25], [0.08, 2.9, 7.64], [1.57, 4.67, 7.09], [2.81, 1.03, 7.25], [4.47, 5.62, 5.28], [1.74, 7.01, 0.49], [0.68, 6.83, 2.79], [3.3, 6.71, 7.09], [7.09, 6.19, 0.13], [4.54, 7.02, 8.13], [4.97, 8.45, 7.95], [0.89, 5.36, 2.26], [6.19, 3.65, 7.43], [5.63, 7.89, 1.59], [0.89, 4.8, 8.52], [7.98, 4.72, 2.18], [3.51, 0.61, 4.64], [6.95, 2.43, 1.53], [5.66, 4.82, 5.26], [5.23, 3.22, 3.35], [0.32, 6.56, 7.08], [6.32, 1.31, 6.57], [1.85, 1.38, 1.18], [0.88, 3.51, 4.17], [2.06, 7.52, 2.75], [3.24, 3.42, 5.1], [5.55, 7.71, 5.76], [1.7, 0.16, 7.53], [1.78, 2.96, 5.32], [6.5, 6.77, 6.51], [4.57, 2.15, 8.39], [5.56, 4.74, 1.2], [6.84, 5.62, 1.48], [2.6, 3.41, 2.69], [7.77, 0.59, 6.65], [3.06, 3.44, 1.3], [5.8, 6.14, 7.81], [5.57, 3.26, 1.81], [3.13, 0.56, 1.09], [2.42, 2.47, 7.63]], "H": [[0.82, 8.47, 5.28], [5.38, 5.3, 3.27], [1.79, 1.88, 5.2], [1.84, 8.53, 3.06], [7.01, 1.72, 2.33], [4.0, 5.53, 2.58]]}}, "density": {"method": "It's an input.", "g_per_cm3": 3.19}, "pressure": {"method": "The static pressure at that density, in r²SCAN+rVV10 by our DFT code.", "known_error": "It was within 1.5 GPa of VASP's in 19 films. It depends on the quench, and isn't a prediction of a deposited film's stress.", "gpa": 8.6}, "thermal_conductivity": {"method": "Calculated by the harmonic theory of Allen and Feldman, in r²SCAN+rVV10 without spin, by our plane-wave PAW DFT code. That relaxed the cell's atoms again at its volume, to 0.003 eV/Å, and found its force constants by perturbation theory, at 500 eV and the k-point (¼, ¼, ¼). They were interpolated to 4×4×4 wavevectors. The long-ranged forces of the Born charges are left out in this cell, where the filled and empty levels at that k-point, which may be a defect's, lie within 0.5 eV, and the levels there are smeared by 0.05 eV. A mode's diffusivity sums its couplings to the others by the heat flux, and we gave that sum's delta function a Gaussian's standard deviation of 3.1 meV, which is four spacings of the lower half of the modes. The modes have Bose–Einstein statistics, and the structure is frozen at every temperature. Anharmonicity, the long free paths of sound waves, any electrons' heat and a film's interfaces are left out.", "known_error": "It failed its check, and can read far too low. For 17 films of silicon nitride, silicon and carbon at room temperature, it gave a median 0.7 of the measured value, and 0.4 to 1.0 for eight in ten. It told them apart no better than one constant does. Hydrogenated silicon came out at a third of the measured value, and a bulk diamond-like carbon at under a tenth. Three carbon films read 0.8 to 1.5 at room temperature, and 0.4 to 0.9 at 100 K.", "cautions": ["Some of these results are doubtful; see the notes after them."], "at_300_k_w_per_m_k": 2.37, "along_x_y_and_z_at_300_k_w_per_m_k": [2.37, 2.4, 2.33], "by_temperature_w_per_m_k": {"100 K": 0.438, "150 K": 0.901, "200 K": 1.42, "250 K": 1.92, "300 K": 2.37, "400 K": 3.07, "500 K": 3.54, "600 K": 3.87}, "notes_on_the_results": {"cautions": ["In this cell, halving or doubling the Gaussian changes the value at 300 K by 17%.", "In this cell, halving or doubling the Gaussian changes the value at 100 K by 53%."]}}, "run_times": ["r²SCAN+rVV10 relaxation, perturbation theory and Allen–Feldman sums in our DFT code (106 atoms): 354 s on 16 vCPUs (AMD EPYC)."]}